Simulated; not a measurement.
{"series": "Ni(acac)* → Ni* + acac* (acac is acetylacetonate, C5H7O2), on the clean faces of conductors", "what_changes": "the face", "about": "These values are gathered from the members' own records, and the series may have further members that aren't given here. A pair of members is compared in the methods that have both. The methods disagree on it if two put it in opposite orders, each by more than any stated margin, and it's otherwise too close to tell if one is within that margin. Signs are counted likewise. A percentage is null where the mean size is within the margin. Agreement between methods doesn't show that they're right.", "quantities": [{"quantity": "the reaction's energy, in eV", "methods_and_checks": ["Plane-wave PAW DFT. rev-vdW-DF2 made the structures and vibrations, from starts that learned potentials proposed, and r²SCAN+rVV10, optB88-vdW and RPBE are single points on those structures. optB88-vdW is close kin to rev-vdW-DF2, so their agreement shows little, and RPBE has no dispersion, so it binds large fragments too weakly. A star marks what is adsorbed. Each fragment is alone in its cell on a clean face, where a film that grows is crowded and rough. Energies are electronic, with no zero-point energy unless they say so. Against 9 binding energies of H, O and small molecules on Ru, Rh and Ir, derived from measurements, the mean absolute error was 0.33 eV (29% of the mean size) in rev-vdW-DF2, 0.49 (43%) in r²SCAN+rVV10, 0.33 (29%) in optB88-vdW and 0.29 (25%) in RPBE. In rev-vdW-DF2, all of them were too strong. RPBE's error is mostly that of NH₃ and two alkanes, which it binds too weakly or not at all. In rev-vdW-DF2, 7 differences between them of over 0.2 eV (0.61 on average) were 25% off, and 100% had the right sign. So rev-vdW-DF2 missed our pass mark (0.2 eV and 25%, with differences under 50% off and 85% right in sign). Trends between faces are barely tested. No measured case had a halogen, a precursor or a large ligand, or was on Mo or a compound. In all 26 whole reactions that were checked against tabulated enthalpies (of metal halides, carbonyls and RuO₄), all four methods put the way from the gaseous precursor to the film too far uphill, by a mean 1.6 to 1.9 eV a molecule (47% to 57% of the mean size). Their spread doesn't show this error, and how it's shared among the steps is unknown."], "members": [{"member": "Ni(111)", "rev-vdW-DF2": 0.36, "r²SCAN+rVV10": 0.31, "optB88-vdW": 0.48, "RPBE": 1.34}, {"member": "NiAl(100)", "rev-vdW-DF2": -0.41, "r²SCAN+rVV10": -0.22, "optB88-vdW": -0.51, "RPBE": -0.31}, {"member": "NiAl(110)", "rev-vdW-DF2": 0.27, "r²SCAN+rVV10": 0.62, "optB88-vdW": 0.2, "RPBE": 0.46}, {"member": "NiSi(010)", "rev-vdW-DF2": -1.33, "r²SCAN+rVV10": -1.51, "optB88-vdW": -1.33, "RPBE": -1.31}, {"member": "NiSi(111)", "rev-vdW-DF2": -0.37, "r²SCAN+rVV10": -0.41, "optB88-vdW": -0.39, "RPBE": -0.25}, {"member": "NiSi₂(111)", "rev-vdW-DF2": 0.15, "r²SCAN+rVV10": 0.12, "optB88-vdW": 0.16, "RPBE": -0.02}, {"member": "Ni₂Al₃(10-11)", "rev-vdW-DF2": -0.03, "r²SCAN+rVV10": 0.08, "optB88-vdW": -0.1, "RPBE": 0.1}], "agreement": {"margin": 0.05, "all methods but RPBE": {"on_each_member's_sign": {"agree": 6, "disagree": 1}, "on_each_pair's_order": {"agree": 17, "disagree": 2, "too_close_to_tell": 2}}, "all methods": {"on_each_member's_sign": {"agree": 5, "disagree": 1, "too_close_to_tell": 1}, "on_each_pair's_order": {"agree": 17, "disagree": 3, "too_close_to_tell": 1}}, "r²SCAN+rVV10 against rev-vdW-DF2": {"on_each_member's_sign": {"agree": 6, "disagree": 0, "too_close_to_tell": 1}, "on_each_pair's_order": {"agree": 18, "disagree": 1, "too_close_to_tell": 2}, "mean_difference": 0.05, "mean_absolute_difference_as_percent_of_the_mean_size": 32.5, "mean_absolute_difference_in_changes_between_members_as_percent_of_their_mean_size": 31.9}, "optB88-vdW against rev-vdW-DF2": {"on_each_member's_sign": {"agree": 6, "disagree": 0, "too_close_to_tell": 1}, "on_each_pair's_order": {"agree": 19, "disagree": 0, "too_close_to_tell": 2}, "mean_difference": -0.0186, "mean_absolute_difference_as_percent_of_the_mean_size": 13.4, "mean_absolute_difference_in_changes_between_members_as_percent_of_their_mean_size": 12.8}, "RPBE against rev-vdW-DF2": {"on_each_member's_sign": {"agree": 5, "disagree": 0, "too_close_to_tell": 2}, "on_each_pair's_order": {"agree": 19, "disagree": 1, "too_close_to_tell": 1}, "mean_difference": 0.196, "mean_absolute_difference_as_percent_of_the_mean_size": 58.6, "mean_absolute_difference_in_changes_between_members_as_percent_of_their_mean_size": 55.0}}}, {"quantity": "the barrier, as the rise from the reactants to the highest of them, the top and the products, in eV", "methods_and_checks": ["Plane-wave PAW DFT. rev-vdW-DF2 made the structures and vibrations, from starts that learned potentials proposed, and r²SCAN+rVV10, optB88-vdW and RPBE are single points on those structures. optB88-vdW is close kin to rev-vdW-DF2, so their agreement shows little, and RPBE has no dispersion, so it binds large fragments too weakly. A star marks what is adsorbed. Each fragment is alone in its cell on a clean face, where a film that grows is crowded and rough. Energies are electronic, with no zero-point energy unless they say so. Against 15 barriers of small molecules on Ru, Rh, Ir and NiAl, derived from measurements (three are those of functionals that match molecular beams, one of them RPBE), the mean absolute error was 0.41 eV (46% of the mean size) in rev-vdW-DF2, 0.50 (55%) in r²SCAN+rVV10, 0.35 (39%) in optB88-vdW and 0.16 (18%) in RPBE. On average rev-vdW-DF2 put the 7 from the gas 0.56 eV (77%) too low, the 5 splittings on the surface 0.29 eV (31%) too low and the 3 recombinations 0.28 eV (22%) too high. In rev-vdW-DF2, 29 differences between them of over 0.2 eV (0.87 on average) were 58% off, and 86% had the right sign. So rev-vdW-DF2 missed our pass mark (0.2 eV and 25%, with differences under 50% off and 85% right in sign). RPBE met it. Trends between faces are barely tested. No measured case had a halogen, a precursor or a large ligand, or was on Mo or a silicide. In all 26 whole reactions that were checked against tabulated enthalpies (of metal halides, carbonyls and RuO₄), all four methods put the way from the gaseous precursor to the film too far uphill, by a mean 1.6 to 1.9 eV a molecule (47% to 57% of the mean size). Their spread doesn't show this error, and how it's shared among the steps is unknown."], "members": [{"member": "Ni(111)", "rev-vdW-DF2": 0.71, "optB88-vdW": 0.82, "RPBE": 1.74}, {"member": "NiAl(100)", "note": "The saddle's mode hardly changes the reacting Ni–O distance, so it's mainly another motion, such as a turn, a slide or an approach to the slab.", "rev-vdW-DF2": 0.23, "r²SCAN+rVV10": 0.27, "optB88-vdW": 0.23, "RPBE": 0.22}, {"member": "NiAl(110)", "r²SCAN+rVV10": 1.03, "optB88-vdW": 0.6, "RPBE": 0.93}, {"member": "NiSi(010)", "note": "In DFT a rough band between a minimum of the reactants and one of the products showed no saddle above both, so the top is the highest minimum on it. The top moves an atom of the slab by 0.8 Å, so it doesn't simply lie on the face as that was cut.", "rev-vdW-DF2": 0.68, "r²SCAN+rVV10": 0.69, "RPBE": 0.57}, {"member": "NiSi(111)", "note": "In DFT a rough band between a minimum of the reactants and one of the products showed no saddle above both, so the top is the highest minimum on it.", "rev-vdW-DF2": 0.15, "r²SCAN+rVV10": 0.16, "optB88-vdW": 0.12, "RPBE": 0.08}, {"member": "NiSi₂(111)", "rev-vdW-DF2": 0.26, "r²SCAN+rVV10": 0.28, "optB88-vdW": 0.24, "RPBE": 0.14}, {"member": "Ni₂Al₃(10-11)", "rev-vdW-DF2": 0.95, "r²SCAN+rVV10": 1.16, "optB88-vdW": 0.9, "RPBE": 0.68}]}]}